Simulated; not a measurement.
{"formula": "CaSnCl6", "space_group": "C2/m", "property": "Bader charges", "method": {"name": "r²SCAN+rVV10, with Bader's analysis of the density", "program": "our DFT code", "known_error": "In our tests on over 100 crystals, our DFT code's and VASP's mean charges of an element differed by 0.01 e in the median, and by about 0.3 e at most, in perchlorates, where our DFT code's match a calculation with all the electrons."}, "notes": ["A Bader charge is not an oxidation state: in a salt it's usually smaller, and in an alloy it also counts how the atoms share the space.", "Our own script averages the atoms' charges, and gives any maximum of the density on a bond between two like atoms of a non-metal or metalloid to those atoms.", "The values leave out spin–orbit coupling.", "The remaining notes are on the crystal's structure and ground state.", "The gap of a halide in r²SCAN+rVV10 is typically 25 to 35% too narrow, by our tests."], "structure": {"cell": {"a": 6.5, "b": 10.796, "c": 6.391, "beta": 106.38}, "sites": [["Ca", "2a", 0, 0, 0], ["Sn", "2d", 0, 0.5, 0.5], ["Cl", "4i", 0.2507, 0, 0.7248], ["Cl", "8j", 0.2147, 0.3399, 0.7339]], "relaxed_in": "r²SCAN+rVV10", "starting_structure": "a calculated one from the Alexandria database"}, "values": {"mean_charges_e": {"Ca": 1.62, "Sn": 2.16, "Cl": -0.63}, "mean_basin_volumes_Å3": {"Ca": 13.4, "Sn": 12.3, "Cl": 31.4}}, "ground_state": {"method": "r²SCAN+rVV10", "program": "our DFT code", "energy_above_hull_meV_per_atom": 20, "magnetic_order": "none"}, "run_times": {"this_property": ["Our DFT code, r²SCAN+rVV10 single point with Bader charges (8 atoms, 192 k-points): 25 s on 4 vCPUs (Intel Xeon)."]}}